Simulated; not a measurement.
{"material": "amorphous C₅₃Si₄₇ at 2.746 g/cm³", "nominal_atomic_percent": {"C": 53.0, "Si": 47.0}, "how_its_cells_were_made": "Learned potentials (NEPs) cooled 6 melts of about 100 atoms (starting temperature 3700 to 4000 K) at 8.5 to 32 K/ps, at the stated density. Of several coolings of each, the amorphous one of lowest energy was annealed by the learned potential PET-MAD. The amorphous ones were 1 from NEP89 and 4 from the NEP fitted to PBEsol. VASP, in r²SCAN+rVV10 without spin, then relaxed each glass's atoms at 0 K. Springs hindered gas molecules from forming while it was hot. The density is an input. So fast a quench leaves far more dangling bonds than a real film has, and the composition may really crystallise or unmix.", "remarks": ["Some of these results are doubtful; see the notes after them."], "cell": "Number 2 of 5. One cell's values scatter about the glass's.", "atoms_in_the_cell": {"C": 53, "Si": 47}, "structure": {"method": "A learned potential's quench, last relaxed in r²SCAN+rVV10 by our DFT code.", "cubic_cell_side_angstrom": 10.577, "positions_angstrom": {"C": [[5.71, 10.36, 3.25], [3.59, 8.75, 8.64], [6.87, 4.81, 9.11], [2.88, 5.73, 7.87], [3.39, 0.35, 1.32], [4.83, 6.13, 3.47], [5.62, 2.96, 0.58], [5.85, 9.31, 0.19], [9.75, 4.85, 8.72], [1.03, 2.11, 1.12], [0.59, 7.88, 9.39], [6.27, 1.64, 0.9], [7.41, 6.37, 4.54], [8.14, 8.49, 2.2], [10.46, 7.63, 3.88], [1.45, 0.3, 9.39], [1.61, 8.21, 6.48], [7.93, 9.31, 5.1], [2.18, 4.36, 7.45], [0.12, 2.41, 7.21], [0.55, 9.49, 1.58], [6.94, 5.7, 1.54], [2.69, 0.08, 6.61], [2.04, 5.82, 4.58], [4.2, 3.16, 0.52], [6.79, 9.68, 7.99], [10.39, 6.41, 2.98], [8.71, 0.81, 2.69], [10.28, 5.46, 5.86], [0.3, 10.53, 4.66], [5.48, 7.01, 8.64], [2.83, 8.87, 3.76], [8.77, 1.5, 5.56], [5.44, 1.66, 6.33], [2.64, 7.08, 1.44], [3.87, 7.13, 0.84], [5.01, 8.43, 5.78], [8.88, 10.39, 10.36], [4.99, 5.01, 6.17], [9.82, 10.08, 7.47], [10.2, 6.44, 1.56], [4.58, 1.05, 9.06], [10.15, 3.23, 3.89], [7.77, 4.08, 6.33], [2.78, 2.95, 7.88], [8.24, 7.49, 9.99], [7.8, 1.95, 8.52], [3.11, 2.4, 4.71], [6.79, 3.2, 3.83], [0.86, 2.89, 10.38], [8.7, 3.2, 0.71], [3.12, 2.47, 3.48], [8.41, 7.13, 7.37]], "Si": [[6.6, 5.06, 3.29], [7.46, 9.25, 9.77], [3.89, 10.08, 2.84], [0.85, 9.95, 6.39], [7.2, 6.56, 8.79], [4.88, 5.23, 8.19], [5.25, 8.52, 7.63], [9.22, 9.93, 1.57], [8.4, 7.9, 3.95], [0.86, 7.71, 0.76], [5.42, 6.83, 1.91], [4.15, 3.02, 9.18], [6.04, 3.41, 5.71], [8.28, 9.0, 6.96], [0.77, 6.94, 5.45], [6.1, 9.85, 5.02], [3.16, 9.01, 5.64], [4.99, 0.42, 0.2], [8.04, 3.83, 8.15], [3.05, 6.73, 3.31], [6.17, 0.98, 7.94], [1.29, 2.13, 8.75], [2.95, 2.26, 1.64], [8.07, 1.6, 10.37], [3.51, 1.78, 6.43], [0.29, 4.33, 7.28], [5.56, 6.61, 5.12], [4.62, 8.01, 9.97], [0.05, 1.87, 5.25], [2.16, 7.53, 8.19], [10.12, 4.06, 10.36], [9.83, 2.38, 2.17], [3.07, 10.48, 8.49], [10.47, 9.8, 9.19], [8.4, 3.12, 4.85], [0.29, 4.92, 4.15], [6.82, 1.44, 2.71], [6.33, 8.95, 1.99], [1.56, 0.29, 0.7], [8.43, 5.81, 6.03], [0.94, 9.24, 3.42], [9.63, 6.82, 8.85], [9.0, 0.13, 4.45], [6.99, 4.28, 0.3], [8.39, 6.93, 1.16], [9.16, 1.32, 7.34], [3.1, 5.18, 6.04]]}}, "density": {"method": "It's an input.", "g_per_cm3": 2.75}, "pressure": {"method": "The static pressure at that density, in r²SCAN+rVV10 by our DFT code.", "known_error": "It was within 1.5 GPa of VASP's in 19 films. It depends on the quench, and isn't a prediction of a deposited film's stress.", "gpa": -9.6}, "thermal_conductivity": {"method": "Calculated by the harmonic theory of Allen and Feldman, in r²SCAN+rVV10 without spin, by our plane-wave PAW DFT code. That relaxed the cell's atoms again at its volume, to 0.003 eV/Å, and found its force constants by perturbation theory, at 500 eV and the k-point (¼, ¼, ¼). They were interpolated to 4×4×4 wavevectors. The long-ranged forces of the Born charges are left out in this cell, where the filled and empty levels at that k-point, which may be a defect's, lie within 0.5 eV, and the levels there are smeared by 0.05 eV. A mode's diffusivity sums its couplings to the others by the heat flux, and we gave that sum's delta function a Gaussian's standard deviation of 1.7 meV, which is four spacings of the lower half of the modes. The modes have Bose–Einstein statistics, and the structure is frozen at every temperature. Anharmonicity, the long free paths of sound waves, any electrons' heat and a film's interfaces are left out.", "known_error": "It failed its check, and can read far too low. For 17 films of silicon nitride, silicon and carbon at room temperature, it gave a median 0.7 of the measured value, and 0.4 to 1.0 for eight in ten. It told them apart no better than one constant does. Hydrogenated silicon came out at a third of the measured value, and a bulk diamond-like carbon at under a tenth. Three carbon films read 0.8 to 1.5 at room temperature, and 0.4 to 0.9 at 100 K.", "cautions": ["Some of these results are doubtful; see the notes after them."], "at_300_k_w_per_m_k": 1.41, "along_x_y_and_z_at_300_k_w_per_m_k": [1.36, 1.27, 1.61], "by_temperature_w_per_m_k": {"100 K": 0.533, "150 K": 0.882, "200 K": 1.13, "250 K": 1.3, "300 K": 1.41, "400 K": 1.55, "500 K": 1.63, "600 K": 1.68}, "notes_on_the_results": {"cautions": ["In this cell, halving or doubling the Gaussian changes the value at 300 K by 10%.", "In this cell, halving or doubling the Gaussian changes the value at 100 K by 21%."]}}, "notes_on_the_results": {"remarks": ["1 of the 6 melts ended with crystallites or stacked layers, and is left out."]}, "run_times": ["r²SCAN+rVV10 relaxation, perturbation theory and Allen–Feldman sums in our DFT code (100 atoms): 434 s on 16 vCPUs (AMD EPYC)."]}